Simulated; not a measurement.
{"capacitor": "A film of polar (Pca2₁) HfO₂ (001), 8 cation planes thick, at the polar bulk's lattice, between W(110) electrodes, with 1/2 O added and 1/2 H added for each outermost cation at the top face", "model": "It's a periodic stack at 0 K, which starts as one domain with abrupt, coherent interfaces, though the search may move their outermost anions. One slab of the electrode joins the film's top to the next image's bottom, which shorts the capacitor. The cell's area is 78.5 Å², each plane has 6 of the film's cations, and the electrodes are strained onto it. Unless a change is named, the film starts stoichiometric, with each face ending in half of a plane of O, one for each outermost cation. Polarisation is counted from the cubic fluorite's, with every O kept between its two planes of cations.", "method": "Plane-wave PAW DFT in VASP 6.6.1 at 520 eV, with 2 irreducible k-points, Gaussian smearing of 0.15 eV and no spin. For each face the learned potential PET-MAD proposed structures, from a basin-hopping search of the registry and the outermost atoms' places, at one orientation of the electrode. Where it found several low ones, they were ranked by three DFT steps each, in a film of 6 cation planes whose middle was held as in the bulk. The whole stack's atoms and its third cell vector were then relaxed in r²SCAN+rVV10, with PET-MAD proposing the steps. Every other method is a single point on that structure. A barrier is the distance from the Fermi level to the film's band edge, extrapolated to its outermost cations along the straight line of the electrostatic potential at its middle's atoms, whose slope is the field. In a polar (001) fluorite that line is fitted with a tail from each face, which falls to 31% a plane, so its field is the one that the middle would have without the faces' distortions. r²SCAN+rVV10's edges are those of a crystal that repeats the film's middle, on a Γ-centred mesh and without spin–orbit coupling. Each other method's edges are those, moved by its difference from r²SCAN+rVV10 in the bulk. r²SCAN+rVV10, PBEsol, LDA and RPBE, whose gaps are too small, are each self-consistent in the whole stack, as is TASK, whose gap is wider. The values with HSE06's edges keep r²SCAN+rVV10's potential and Fermi level in the stack. The polarisation is the Berry phase of the crystal that repeats the middle, and the displacement field adds the electrons' response to the film's field, by PBEsol's optical permittivity. A layer's offset is null where it lacks a fifth or more of the bulk's anions. A contact is a pair within 1.2 times the sum of its covalent radii, and isn't a bond where anions lie between two metals.", "known_errors": "These ideal interfaces miss our marks against measured ones, which are rough, oxidised and full of defects. Our 52 barriers with HSE06's edges are a mean of 0.6 eV (28%) off, counting three that we couldn't calculate as wholly wrong, and their changes between electrodes 0.47 eV (94%), with 71% of signs right. In GaN the Fermi level always came out too near the valence band, by up to 1.2 eV. In our own tests, HSE06 in the whole stack differed from its edges alone by a mean of 0.15 eV, and by up to 0.7 (25%). An electrode twice as thick moved two stacks' barriers by up to 0.07 eV (3%), and Quantum ESPRESSO matched VASP's PBEsol barriers to a mean of 0.01 eV (under 1%). The barriers' changes on switching also miss our mark. Eight are a mean of 0.7 eV (130%) from measured ones, which is worse than guessing no change. SrRuO₃'s screening length on BaTiO₃ is 2.1 and 3.4 times two measured ones. An electrode twice as thick moved two stacks' changes by 0.05 eV (14 and 10%). The four built-in voltages that we checked against measurements were a mean of 1.3 V (about 190%) off, and two had the wrong sign. These energies have no measured values to be checked against. Faces of nearly the same energy can have very different barriers, and the search can miss a lower one. Between HfO₂, Hf₀.₅Zr₀.₅O₂ and ZrO₂ on one electrode, beyond the usual shift between those films, 30% of the barriers differed by over 0.25 eV (14% of their mean), and the worst by 2.5 eV, which can reverse the change on switching. So such a difference may come from the face that was found, and not from the film or electrode.", "numerical_checks": {"polarised_upwards": "The relaxation took 8 DFT points, and left a largest force of 0.033 eV/Å. With the faces' tails fitted, r²SCAN+rVV10's voltage across the film, as the top's barrier less the bottom's, is 0.26 V, where a plain line gives 0.15. A single point with spin ended with no moment over 0.05 µB. A finer k-mesh moves PBEsol's barriers by up to 0.014 eV (0.3% of its gap), and the voltage across the film from 0.246 to 0.253 V (by 3%).", "polarised_downwards": "The relaxation took 6 DFT points, and left a largest force of 0.047 eV/Å. With the faces' tails fitted, r²SCAN+rVV10's voltage across the film, as the top's barrier less the bottom's, is -0.31 V, where a plain line gives -0.10. A single point with spin ended with no moment over 0.05 µB. A finer k-mesh moves PBEsol's barriers by up to 0.024 eV (0.5% of its gap), and the voltage across the film from -0.312 to -0.331 V (by 6%)."}, "the_film's_bulk": {"lattice": "stress-free", "atoms_in_its_cell": 12, "that_cell's_r²SCAN+rVV10_edges_A": [5.221, 5.012, 5.035], "angles_deg": [90.0, 90.0, 90.0], "gaps_eV": {"r²SCAN+rVV10": 4.95, "PBEsol": 4.36, "LDA": 4.28, "RPBE": 4.54, "TASK": 5.82, "HSE06": 6.12}, "the_polar_phase's_r²SCAN+rVV10_polarisation_across_the_film_uC_per_cm2": 54.8, "its_PBEsol_optical_permittivity": 5.0}, "the_electrodes": {"crystal": "bcc W", "face": "W(110)", "r²SCAN+rVV10_bulk_a_b_c_A": [3.153, 3.153, 3.153], "principal_strains_to_fit_the_film_percent": [1.7, -0.1], "atomic_planes": 5, "atoms_in_its_first_plane": {"W": 11}}, "on_switching": {"about": "Each polarity has its own lowest interfaces, so these include any change in their bonding or registry, which a real electrode may not follow. The effective screening length is ε₀ times the barrier's change over the displacement field's, and is negative where that bonding outweighs the imperfect screening.", "the_bottom_electrode": {"electron_barrier_with_the_polarisation_pointing_away_less_towards_it_eV": {"r²SCAN+rVV10": -0.56, "PBEsol": -0.5, "LDA": -0.5, "RPBE": -0.52, "TASK": -0.6, "the_methods_agree_in_sign": "yes", "PBEsol_on_a_finer_k-mesh": -0.52}, "r²SCAN+rVV10_effective_screening_length_A": -0.043}, "the_top_electrode": {"electron_barrier_with_the_polarisation_pointing_away_less_towards_it_eV": {"r²SCAN+rVV10": -0.01, "PBEsol": -0.06, "LDA": -0.07, "RPBE": -0.05, "TASK": 0.03, "the_methods_agree_in_sign": "too close to tell", "PBEsol_on_a_finer_k-mesh": -0.07}, "r²SCAN+rVV10_effective_screening_length_A": -0.001}, "built-in_voltage_as_the_top's_electron_barrier_less_the_bottom's_interpolated_to_no_displacement_field_V": {"r²SCAN+rVV10": -0.02, "PBEsol": -0.03, "LDA": -0.01, "RPBE": -0.02, "TASK": 0.0, "the_methods_agree_in_sign": "too close to tell"}, "mean_of_the_two_electron_barriers_upwards_less_downwards_eV": {"r²SCAN+rVV10": -0.27, "PBEsol": -0.22, "LDA": -0.22, "RPBE": -0.24, "TASK": -0.32, "the_methods_agree_in_sign": "yes"}, "energy_polarised_upwards_less_downwards_J_per_m2": {"r²SCAN+rVV10": 0.06, "PBEsol": 0.05, "LDA": 0.03, "RPBE": 0.13, "the_methods_agree_in_sign": "too close to tell", "PBEsol_on_a_finer_k-mesh": 0.04}, "r²SCAN+rVV10_voltage_on_the_top_electrode_that_would_make_both_equally_stable_to_first_order_V": -0.06}, "what_the_change_does": {"about": "These are against the same capacitor with no change. The changed face was searched afresh, so they include any change in its reconstruction or registry, which can outweigh a small change's own effect. The O comes from O₂ and the H comes from H₂ at 0 K, with no zero-point energy or correction of the molecule's binding.", "without_the_change": "It stays polar, with 107% of the bulk's polarisation across its middle.", "polarised_upwards": {"outcome": "It stays polar, with 103% of the bulk's polarisation across its middle.", "shift_of_the_top's_electron_barrier_eV": {"r²SCAN+rVV10": -0.29, "PBEsol": -0.25, "LDA": -0.23, "RPBE": -0.26, "TASK": -0.31, "the_methods_agree_in_sign": "yes"}, "energy_of_the_change_eV_for_each_OH_added": {"r²SCAN+rVV10": -4.62, "PBEsol": -4.35, "LDA": -4.99, "RPBE": -3.42, "the_methods_agree_in_sign": "yes", "PBEsol_on_a_finer_k-mesh": -4.35}}, "polarised_downwards": {"outcome": "It stays polar, with 104% of the bulk's polarisation across its middle.", "shift_of_the_top's_electron_barrier_eV": {"r²SCAN+rVV10": 0.18, "PBEsol": 0.14, "LDA": 0.15, "RPBE": 0.15, "TASK": 0.24, "the_methods_agree_in_sign": "yes"}, "energy_of_the_change_eV_for_each_OH_added": {"r²SCAN+rVV10": -4.72, "PBEsol": -4.43, "LDA": -5.03, "RPBE": -3.63, "the_methods_agree_in_sign": "yes", "PBEsol_on_a_finer_k-mesh": -4.41}}}, "polarised_upwards": {"outcome": "It stays polar, with 103% of the bulk's polarisation across its middle.", "between_the_outermost_cation_planes_A": 17.57, "barriers_at_the_bottom_and_top_eV": {"HSE06's edges on r²SCAN+rVV10's line-up": {"for_electrons": [2.23, 2.5], "for_holes": [3.9, 3.64]}, "r²SCAN+rVV10": {"for_electrons": [1.81, 2.07], "for_holes": [3.16, 2.89]}, "PBEsol": {"for_electrons": [1.56, 1.8], "for_holes": [2.83, 2.58]}, "LDA": {"for_electrons": [1.46, 1.73], "for_holes": [2.84, 2.57]}, "RPBE": {"for_electrons": [1.67, 1.93], "for_holes": [2.9, 2.63]}, "TASK": {"for_electrons": [2.27, 2.56], "for_holes": [3.57, 3.28]}, "PBEsol_on_a_finer_k-mesh": {"for_electrons": [1.56, 1.82], "for_holes": [2.82, 2.57]}}, "upward_field_in_the_film_MV_per_cm": {"r²SCAN+rVV10": 1.5, "PBEsol": 1.4, "LDA": 1.5, "RPBE": 1.5, "TASK": 1.6}, "r²SCAN+rVV10_in_the_middle": {"upward_polarisation_of_its_structure_at_no_field_uC_per_cm2": 56.5, "upward_displacement_field_uC_per_cm2": 57.1, "strain_across_the_film_percent": -0.1}, "r²SCAN+rVV10_cation_planes_from_the_bottom": {"height_A": [0.0, 2.49, 5.02, 7.53, 10.05, 12.56, 15.08, 17.57], "cations'_offset_above_their_layer's_anions_A": [null, 0.28, 0.29, 0.3, 0.3, 0.3, 0.3, 0.31], "that_offset_in_the_bulk_A": [0.29, 0.29, 0.29, 0.29, 0.29, 0.29, 0.29, 0.29], "states_at_the_Fermi_level_per_eV_and_cation": [0.1, 0.0058, 0.00027, 1.8e-05, 2.3e-05, 0.00026, 0.0045, 0.08], "cations'_mean_Bader_charge_e": [2.44, 2.65, 2.65, 2.66, 2.66, 2.66, 2.65, 2.49]}, "r²SCAN+rVV10_interfaces": {"bottom": {"outermost_cations_to_the_electrode's_first_plane_A": 2.79, "that_plane's_buckling_A": 0.24, "outermost_non-metals'_heights_beyond_those_cations_A": {"O": [1.11, 1.18, 1.2, 1.34, 1.35, 1.48]}, "contacts_from_the_film_to_the_electrode": [{"pair": "O–W", "per_nm2": 19.1, "shortest_and_mean_A": [2.06, 2.18]}, {"pair": "Hf–W", "per_nm2": 28.0, "shortest_and_mean_A": [2.92, 3.43]}], "Bader_charge_of_the_electrode's_nearer_half_e_per_nm2": 3.22, "outermost_non-metals'_mean_Bader_charges_e": {"O": -1.26}, "search": "PET-MAD relaxed 192 structures, and DFT tried 4. In J/m² over the chosen one they had 0.00, 0.03, 0.07, 0.11 in r²SCAN+rVV10, roughly, and 0.00, 0.03, 0.05, 0.09 on PET-MAD."}, "top": {"outermost_cations_to_the_electrode's_first_plane_A": 2.71, "that_plane's_buckling_A": 0.44, "outermost_non-metals'_heights_beyond_those_cations_A": {"H": [1.02, 1.1, 1.94], "O": [0.36, 0.39, 0.49, 0.63, 0.85, 0.91, 1.19, 1.19, 1.4]}, "contacts_from_the_film_to_the_electrode": [{"pair": "H–W", "per_nm2": 6.4, "shortest_and_mean_A": [1.78, 1.85]}, {"pair": "O–W", "per_nm2": 19.1, "shortest_and_mean_A": [2.08, 2.19]}, {"pair": "Hf–W", "per_nm2": 29.3, "shortest_and_mean_A": [2.9, 3.39]}], "Bader_charge_of_the_electrode's_nearer_half_e_per_nm2": 4.89, "outermost_non-metals'_mean_Bader_charges_e": {"H": -0.49, "O": -1.24}, "search": "PET-MAD relaxed 192 structures, and DFT tried 4. In J/m² over the chosen one they had 0.02, 0.00, 0.06, 0.28 in r²SCAN+rVV10, roughly, and -0.02, 0.00, 0.00, 0.02 on PET-MAD."}}, "r²SCAN+rVV10_structure": {"formula": "O99Hf48H3W55", "cell_A": [[5.221, 0.0, 0.0], [0.0, 15.035, 0.0], [-2.353, -5.451, 31.897]], "only_these_atoms_are_printed": "those from 0.7 Å inside the outermost cations' planes to 3.7 Å outside", "atoms_x_y_z_A": "W 3.39 13.04 -2.91; W 0.63 14.53 -2.91; W 2.09 6.25 -2.89; W 3.87 10.49 -2.84; W 4.91 4.95 -2.83; W 1.51 9.15 -2.74; W 2.44 3.42 -2.74; W 0.97 11.76 -2.72; W 2.96 0.75 -2.71; W 0.02 2.05 -2.70; W 4.37 7.57 -2.67; O 1.34 4.88 -1.48; O 3.33 9.11 -1.35; O 4.13 3.65 -1.34; O 0.68 13.35 -1.20; O 3.26 14.23 -1.18; O 0.58 8.29 -1.11; Hf 5.01 14.93 -0.06; Hf 2.41 7.61 -0.03; Hf 5.04 9.98 -0.02; Hf 2.39 12.63 -0.02; Hf 2.54 2.52 0.03; Hf 5.07 4.98 0.09; O 0.78 1.59 0.60; O 3.36 5.95 0.69; O 3.36 10.97 0.69; Hf 2.82 9.95 17.52; Hf 2.77 14.97 17.53; Hf 0.19 12.61 17.53; Hf 0.16 7.63 17.54; Hf 0.14 2.52 17.61; Hf 2.80 4.85 17.69; O 4.69 10.76 17.93; O 2.02 1.83 17.96; O 4.63 0.70 18.06; O 3.99 6.35 18.20; O 1.86 11.49 18.42; O 1.39 6.21 18.49; H 4.59 4.13 18.59; H 3.77 8.65 18.67; O 1.31 8.95 18.76; O 1.25 14.02 18.76; O 3.77 13.26 18.97; H 3.09 0.85 19.51; W 0.58 10.53 19.99; W 1.98 2.30 20.13; W 4.35 3.60 20.27; W 3.98 6.37 20.29; W 1.51 4.96 20.29; W 4.84 1.00 20.29; W 2.97 11.80 20.30; W 1.13 7.58 20.33; W 3.52 9.07 20.41; W 0.06 13.26 20.41; W 2.42 14.51 20.43"}}, "polarised_downwards": {"outcome": "It stays polar, with 104% of the bulk's polarisation across its middle.", "between_the_outermost_cation_planes_A": 17.55, "barriers_at_the_bottom_and_top_eV": {"HSE06's edges on r²SCAN+rVV10's line-up": {"for_electrons": [2.79, 2.48], "for_holes": [3.35, 3.66]}, "r²SCAN+rVV10": {"for_electrons": [2.37, 2.06], "for_holes": [2.6, 2.91]}, "PBEsol": {"for_electrons": [2.06, 1.74], "for_holes": [2.33, 2.64]}, "LDA": {"for_electrons": [1.96, 1.66], "for_holes": [2.34, 2.64]}, "RPBE": {"for_electrons": [2.19, 1.88], "for_holes": [2.38, 2.69]}, "TASK": {"for_electrons": [2.87, 2.59], "for_holes": [2.97, 3.25]}, "PBEsol_on_a_finer_k-mesh": {"for_electrons": [2.08, 1.75], "for_holes": [2.31, 2.64]}}, "upward_field_in_the_film_MV_per_cm": {"r²SCAN+rVV10": -1.8, "PBEsol": -1.8, "LDA": -1.7, "RPBE": -1.8, "TASK": -1.6}, "r²SCAN+rVV10_in_the_middle": {"upward_polarisation_of_its_structure_at_no_field_uC_per_cm2": -56.9, "upward_displacement_field_uC_per_cm2": -57.6, "strain_across_the_film_percent": -0.2}, "r²SCAN+rVV10_cation_planes_from_the_bottom": {"height_A": [0.0, 2.48, 4.98, 7.49, 10.01, 12.52, 15.05, 17.55], "cations'_offset_above_their_layer's_anions_A": [null, -0.31, -0.3, -0.3, -0.3, -0.3, -0.28, -0.29], "that_offset_in_the_bulk_A": [-0.29, -0.29, -0.29, -0.29, -0.29, -0.29, -0.29, -0.29], "states_at_the_Fermi_level_per_eV_and_cation": [0.25, 0.0087, 0.00063, 5.3e-05, 1.1e-05, 0.00012, 0.002, 0.033], "cations'_mean_Bader_charge_e": [2.29, 2.65, 2.66, 2.66, 2.65, 2.65, 2.65, 2.61]}, "r²SCAN+rVV10_interfaces": {"bottom": {"outermost_cations_to_the_electrode's_first_plane_A": 2.56, "that_plane's_buckling_A": 0.35, "outermost_non-metals'_heights_beyond_those_cations_A": {"O": [0.3, 0.33, 0.43, 0.47, 0.51, 0.87]}, "contacts_from_the_film_to_the_electrode": [{"pair": "O–W", "per_nm2": 8.9, "shortest_and_mean_A": [2.02, 2.1]}, {"pair": "Hf–W", "per_nm2": 30.6, "shortest_and_mean_A": [2.82, 3.28]}], "Bader_charge_of_the_electrode's_nearer_half_e_per_nm2": -0.14, "outermost_non-metals'_mean_Bader_charges_e": {"O": -1.26}, "search": "PET-MAD relaxed 192 structures, and DFT tried 4. In J/m² over the chosen one they had 0.00, 0.09, 0.09, 0.14 in r²SCAN+rVV10, roughly, and 0.00, 0.10, 0.14, 0.21 on PET-MAD."}, "top": {"outermost_cations_to_the_electrode's_first_plane_A": 3.02, "that_plane's_buckling_A": 0.35, "outermost_non-metals'_heights_beyond_those_cations_A": {"H": [1.52, 1.58, 1.69], "O": [1.14, 1.26, 1.29, 1.3, 1.36, 1.39, 1.7, 1.77, 1.81]}, "contacts_from_the_film_to_the_electrode": [{"pair": "H–W", "per_nm2": 7.6, "shortest_and_mean_A": [1.82, 1.91]}, {"pair": "O–W", "per_nm2": 25.5, "shortest_and_mean_A": [2.02, 2.15]}, {"pair": "Hf–W", "per_nm2": 24.2, "shortest_and_mean_A": [3.1, 3.57]}], "Bader_charge_of_the_electrode's_nearer_half_e_per_nm2": 8.1, "outermost_non-metals'_mean_Bader_charges_e": {"H": -0.48, "O": -1.22}, "search": "PET-MAD relaxed 192 structures, and DFT tried 4. In J/m² over the chosen one they had 0.00, 0.12, 0.18, 0.29 in r²SCAN+rVV10, roughly, and 0.00, 0.06, 0.17, 0.18 on PET-MAD."}}, "r²SCAN+rVV10_structure": {"formula": "O99Hf48H3W55", "cell_A": [[5.221, 0.0, 0.0], [0.0, 15.035, 0.0], [0.414, -4.011, 31.977]], "only_these_atoms_are_printed": "those from 0.7 Å inside the outermost cations' planes to 3.7 Å outside", "atoms_x_y_z_A": "W 4.94 1.93 -2.75; W 2.62 0.59 -2.73; W 1.54 6.05 -2.60; W 0.77 11.51 -2.59; W 3.67 10.16 -2.58; W 3.87 7.40 -2.56; W 1.14 8.76 -2.56; W 2.00 3.27 -2.49; W 4.47 4.71 -2.43; W 0.33 14.33 -2.41; W 3.09 12.85 -2.40; O 3.70 8.77 -0.87; O 1.07 8.88 -0.51; O 1.86 3.26 -0.47; O 4.41 4.36 -0.43; O 0.48 14.31 -0.33; O 3.11 13.08 -0.30; Hf 2.40 10.27 -0.06; Hf 5.09 7.38 -0.01; Hf 5.04 12.42 0.00; Hf 2.51 5.11 0.01; Hf 5.18 2.54 0.02; Hf 2.44 14.96 0.04; O 1.81 9.07 16.88; Hf 0.12 5.19 17.44; Hf 2.76 7.32 17.48; Hf 2.83 2.43 17.56; Hf 0.16 10.11 17.57; Hf 2.79 12.47 17.58; Hf 0.21 0.13 17.66; O 4.04 6.17 18.69; O 1.43 6.22 18.81; O 1.96 0.92 18.84; O 4.60 1.76 18.85; O 1.69 11.04 18.91; O 4.31 11.71 18.94; H 1.42 13.48 19.07; H 0.38 4.02 19.13; H 2.42 8.41 19.24; O 4.14 14.30 19.25; O 5.17 8.91 19.32; O 2.77 3.51 19.36; W 2.30 14.41 20.37; W 1.50 4.84 20.48; W 4.57 3.28 20.48; W 0.02 12.98 20.49; W 1.21 7.49 20.50; W 2.96 11.50 20.56; W 4.82 0.65 20.65; W 3.52 8.81 20.66; W 2.03 2.07 20.70; W 3.96 6.10 20.71; W 0.69 10.23 20.72"}}, "run_times": ["r²SCAN+rVV10 relaxation of the film's bulk crystal in VASP (12 atoms): 678 s on 32 vCPUs (AMD EPYC).", "r²SCAN+rVV10, PBEsol, LDA, RPBE, TASK band edges of the film's bulk crystal in VASP (12 atoms): 100 s on 32 vCPUs (AMD EPYC).", "HSE06 band edges of the film's bulk crystal in VASP (12 atoms): 1,671 s on 32 vCPUs (AMD EPYC).", "r²SCAN+rVV10 Berry phases and PBEsol optical permittivity of the film's bulk crystal in VASP (12 atoms): 1,045 s on 32 vCPUs (AMD EPYC).", "r²SCAN+rVV10 relaxation of an electrode's bulk crystal in VASP (2 atoms): 181 s on 16 vCPUs (AMD EPYC).", "r²SCAN+rVV10 relaxation and single points of a molecule in VASP, 2 runs (2 atoms): 117 to 313 s each on 16 vCPUs (AMD EPYC).", "search for an interface's structure with the learned potential PET-MAD, 4 runs (127 to 133 atoms): 510 to 1,088 s each on 32 vCPUs (AMD EPYC, Intel Xeon).", "first relaxation of a capacitor with the learned potential PET-MAD, 18 runs (163 to 205 atoms): 14 to 66 s each on 8 vCPUs (AMD EPYC, Intel Xeon).", "r²SCAN+rVV10 relaxation of a capacitor in VASP, with steps from PET-MAD, 18 runs (163 to 205 atoms): 1,490 to 6,269 s each on 32 vCPUs (AMD EPYC, Intel Xeon).", "r²SCAN+rVV10 single point of a capacitor in VASP, with Bader charges by critic2, 3 runs (199 to 205 atoms): 1,097 to 1,224 s each on 32 vCPUs (AMD EPYC, Intel Xeon).", "PBEsol, LDA, RPBE single points of a capacitor in VASP, 3 runs (199 to 205 atoms): 1,183 to 1,245 s each on 32 vCPUs (Intel Xeon).", "PBEsol single point of a capacitor in VASP, 3 runs (199 to 205 atoms): 1,100 to 1,862 s each on 32 vCPUs (AMD EPYC, Intel Xeon).", "r²SCAN+rVV10 single point of a capacitor with spin in VASP, 3 runs (199 to 205 atoms): 2,547 to 4,161 s each on 32 vCPUs (AMD EPYC).", "TASK single point of a capacitor in VASP, 3 runs (199 to 205 atoms): 1,102 to 1,877 s each on 32 vCPUs (AMD EPYC, Intel Xeon).", "r²SCAN+rVV10 band edges and Berry phase of a crystal that repeats the film's middle in VASP, 3 runs (12 atoms): 66 to 71 s each on 32 vCPUs (Intel Xeon)."]}